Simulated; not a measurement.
{"formula": "YAuOTe", "space_group": "P4/nmm", "property": "phonon spectrum", "method": {"name": "harmonic phonons by finite displacements in r²SCAN", "program": "Our DFT code for the forces and phonopy 4.13 for the interpolation, with our own scripts for the force constants and sums", "known_error": "In our tests of r²SCAN, 11 of 136 crystals with a measured structure had an imaginary mode, and in 7 crystals whose lowest mode was at 20i to 73i cm⁻¹, VASP's lay within 9 cm⁻¹ of it."}, "notes": ["The force constants are from frozen waves at 8 distinct wavevectors, on a superlattice that is at least 11 Å across.", "The LO–TO splitting is from Born charges and ε∞ found by perturbation theory in our DFT code with r²SCAN.", "The optical frequencies at Γ are without the shift of the longitudinal modes.", "The zone's boundary is listed only where a wave doubles the cell.", "The dispersion's lines are in the reciprocal axes of the conventional cell, and run from Γ up to the wave that doubles the primitive cell. A point with * is interpolated, which is least sure for the lowest branches, and can make a real mode imaginary. At ζ = 0 the longitudinal modes have their shift for that direction.", "A negative frequency is an imaginary one.", "The values leave out spin–orbit coupling.", "The remaining notes are on the crystal's structure and ground state.", "With spin–orbit coupling a gap in r²SCAN is usually too narrow, so it needn't be nearer the real one than the gap without."], "caution": "Some of these results are doubtful; see the notes after them.", "values": {"has_imaginary_modes": true, "most_imaginary_frequency_cm-1": -46, "most_imaginary_at": "Γ", "highest_frequency_cm-1": 551, "optical_frequencies_at_gamma_cm-1": [-46, -46, 24, 67, 67, 71, 71, 84, 110, 110, 122, 131, 162, 162, 221, 335, 336, 336, 431, 478, 478], "highest_longitudinal_frequency_at_gamma_cm-1": 533, "frequencies_at_zone_boundary_cm-1": {"Z": [-40, -40, 24, 30, 30, 39, 39, 44, 70, 83, 83, 110, 110, 133, 144, 160, 160, 221, 334, 338, 338, 478, 478, 534], "M": [-31, -31, 19, 19, 78, 78, 105, 105, 112, 112, 128, 128, 137, 137, 153, 153, 251, 251, 307, 307, 318, 318, 551, 551], "A": [-31, -31, 23, 23, 78, 78, 107, 107, 110, 110, 128, 128, 139, 139, 153, 153, 250, 250, 307, 307, 318, 318, 549, 549], "X": [29, 29, 43, 43, 64, 64, 70, 70, 100, 100, 110, 110, 127, 127, 138, 138, 223, 223, 354, 354, 414, 414, 480, 480], "R": [31, 31, 43, 43, 64, 64, 70, 70, 91, 91, 117, 117, 126, 126, 138, 138, 223, 223, 351, 351, 414, 414, 483, 483]}, "dispersion_cm-1": {"(ζ, 0, 0)": {"ζ = 0": [-46, -33, 0, 0, 0, 24, 67, 67, 71, 84, 91, 110, 110, 122, 131, 162, 162, 221, 335, 336, 406, 431, 478, 478], "ζ = 1/8*": [-39, -18, 21, 23, 24, 48, 67, 68, 78, 88, 98, 106, 108, 121, 130, 160, 174, 215, 334, 342, 417, 419, 474, 482], "ζ = 1/4*": [-21, 21, 35, 36, 40, 65, 65, 85, 97, 98, 98, 108, 110, 120, 127, 156, 197, 211, 333, 359, 391, 444, 461, 487], "ζ = 3/8*": [24, 29, 36, 49, 55, 56, 73, 82, 93, 102, 112, 115, 120, 124, 124, 149, 216, 218, 340, 371, 385, 440, 465, 487], "ζ = 1/2": [29, 29, 43, 43, 64, 64, 70, 70, 100, 100, 110, 110, 127, 127, 138, 138, 223, 223, 354, 354, 414, 414, 480, 480]}, "(ζ, ζ, 0)": {"ζ = 0": [-46, -33, 0, 0, 0, 24, 67, 67, 71, 84, 91, 110, 110, 122, 131, 162, 162, 221, 335, 336, 406, 431, 478, 478], "ζ = 1/8*": [-38, 20, 28, 28, 45, 58, 63, 77, 80, 90, 100, 108, 110, 122, 129, 167, 176, 213, 326, 339, 406, 440, 461, 493], "ζ = 1/4": [-34, 21, 37, 66, 67, 69, 84, 88, 99, 99, 100, 104, 123, 124, 134, 167, 209, 222, 316, 333, 372, 410, 496, 519], "ζ = 3/8*": [-32, 20, 23, 28, 79, 80, 101, 102, 105, 109, 115, 125, 126, 129, 147, 161, 238, 242, 309, 323, 339, 343, 537, 542], "ζ = 1/2": [-31, -31, 19, 19, 78, 78, 105, 105, 112, 112, 128, 128, 137, 137, 153, 153, 251, 251, 307, 307, 318, 318, 551, 551]}, "(0, 0, ζ)": {"ζ = 0": [-46, -46, 0, 0, 0, 24, 67, 67, 71, 71, 84, 110, 110, 131, 145, 162, 162, 221, 335, 336, 336, 478, 478, 533], "ζ = 1/8*": [-45, -45, 7, 7, 15, 24, 62, 62, 75, 75, 82, 110, 110, 132, 145, 161, 161, 221, 335, 337, 337, 478, 478, 533], "ζ = 1/4*": [-43, -43, 15, 15, 24, 28, 54, 54, 79, 79, 79, 110, 110, 132, 144, 161, 161, 221, 335, 337, 337, 478, 478, 534], "ζ = 3/8*": [-41, -41, 24, 24, 24, 39, 46, 46, 73, 82, 82, 110, 110, 133, 144, 161, 161, 221, 334, 337, 337, 478, 478, 534], "ζ = 1/2": [-40, -40, 24, 30, 30, 39, 39, 44, 70, 83, 83, 110, 110, 133, 144, 160, 160, 221, 334, 338, 338, 478, 478, 534]}}, "density_of_states": {"bin_width_cm-1": 40, "percent_of_modes": [11, 14, 22, 15, 3, 6, 1, 1, 8, 4, 2, 3, 4, 2], "percent_imaginary": 3.7}, "mean_frequency_cm-1": null, "zero_point_energy_meV_per_atom": null, "vibrational_entropy_J_per_K_mol_atoms": null, "isochoric_heat_capacity_J_per_K_mol_atoms": null}, "structure": {"origin_choice": 2, "cell": {"a": 4.007, "c": 10.123}, "sites": [["Y", "2c", 0.25, 0.25, 0.3946], ["Au", "2a", 0.75, 0.25, 0], ["O", "2b", 0.75, 0.25, 0.5], ["Te", "2c", 0.25, 0.25, 0.7872]], "relaxed_in": "r²SCAN", "starting_structure": "a calculated one from the Open Quantum Materials Database"}, "ground_state": {"method": "r²SCAN", "program": "our DFT code", "energy_above_hull_meV_per_atom": 137, "magnetic_order": "none"}, "notes_on_the_results": {"notes": ["There are imaginary modes at 6 of the 8 wavevectors that were calculated. The lowest calculated mode is 46i cm⁻¹ at Γ. It has 53% of its kinetic energy on Au and 36% on Te, and moves the atoms mostly perpendicular to c. So the crystal would distort at 0 K, unless zero-point motion prevents it. Heat can make such a structure stable, which harmonic phonons can't show.", "The sums over the modes don't count as values, since they need every mode to be real. With every imaginary mode, which is 3.7% of all, taken as a real one of the same size, the sums over the zone give a mean frequency of 178 cm⁻¹, a zero-point energy of 33.0 meV per atom, and at 298 K an entropy of 39.3 and a heat capacity of 22.8 J/(K·mol of atoms). The lowest gap in the spectrum runs from 251 to 307 cm⁻¹.", "The remaining notes are on the crystal's structure and ground state.", "Without spin–orbit coupling, a narrow gap in r²SCAN of a compound of Sb, Te, Hg or Tl can be too wide as well as too narrow."]}, "run_times": {"this_property": ["Our DFT code, r²SCAN single point, 9 runs (8 atoms, 128 k-points): 11 to 39 s each on 4 vCPUs (Intel Xeon), summing to 4.1 min.", "Our DFT code, r²SCAN single point, 23 runs: from 13 s (16 atoms, 64 k-points) to 54 s (32 atoms, 32 k-points) on 16 vCPUs (Intel Xeon), summing to 11 min.", "Our DFT code, r²SCAN DFPT permittivity and Born charges with their ground state (8 atoms, 128 k-points, 1,024-point k-mesh for the density and further k-points of its own for the field's response): 69 s on 16 vCPUs (Intel Xeon).", "phonopy, phonon spectrum and thermal properties from given force constants (8 atoms): 2 s on 4 vCPUs (AMD EPYC).", "phonopy, phonon density of states from given force constants (8 atoms): 1 s on 4 vCPUs (AMD EPYC).", "phonopy, phonon dispersion from given force constants (8 atoms): 2 s on 4 vCPUs (AMD EPYC).", "Together these used 3.5 vCPU-hours."]}}